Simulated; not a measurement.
{"material": "amorphous Y₀.₇Hf₀.₃O₁.₂N₀.₃ on GaN", "family": "amorphous insulators on GaN and silicon carbide", "design": {"channel": "GaN", "host": "Y", "guest": "Hf", "share": 0.3, "nitrogen": 0.2}, "what": "one cell of amorphous Y₀.₇Hf₀.₃O₁.₂N₀.₃", "formula": "Hf12Y28N12O48", "method": "Quenched from the melt with the learned potential PET-MAD, which also gave the vibrations, and relaxed with its cell in r²SCAN (our DFT code). The gap with vibrations is from one snapshot, so its difference from the gap at rest is noisy. A gap is at Γ. It passes over one filled level for every 20 anions, and up to as many empty ones that are spread over fewer than ten atoms. The optical permittivity is from r²SCAN in VASP.", "check_against_measurements": {"summary": "Barriers for holes were compared with 18 photoemission values from three groups, mostly of simple oxides on GaN. A change of insulator within one group's values was 0.63 eV off, against 1.03 eV for predicting no change, but among the metal oxides alone it was hardly better than predicting no change. Barriers for electrons failed the same check (1.6 eV off, no better than no change), and oxynitrides, the interface's own dipole and the other properties are unchecked.", "properties": {"barrier for holes": {"bar": "missed, with an error in a change of 0.63 eV, where 0.5 was allowed and predicting no change gives 1.03", "least_change_taken_as_resolved": "0.65 eV"}}, "failed": {"barrier for electrons": "an error in a change of 1.63 eV, against a bar of 0.50 and 1.60 for predicting no change"}}, "known_limit": "Against 12 measured cases on GaN and SiC, ten of this method's conduction edges were within about 0.8 eV, as often high as low. MgO's was about 3 eV too low, and that of an oxide of Al and Ti 1.5 eV too high. So a change in the barrier for electrons between insulators was no better than predicting none.", "caveats": ["By our own rule, a cell is partly crystallised if its cations' strongest Bragg peak is over half a perfect crystal's. Glassy ones have 0.15 to 0.4 of it, and some lie between.", "The hybrid's gaps of these glasses can miss those of real films by about 2 eV either way. Silica's is 9.9 eV against a measured 8.9 (Afanas'ev and Stesmans, 2000), and MgO's barriers on GaN are 2.3 eV for holes and 0.1 for electrons, against a measured 1.2 and 2.8 (Supardan and colleagues, 2019)."], "quench_ps": 13.8, "partly_crystallised": false, "density_g_cm3": 6.232, "optical_permittivity_zz": 4.291, "gap_ev": {"r2scan": 3.137, "hse06": 3.898, "dielectric_dependent_pbe0": 4.492, "dielectric_dependent_pbe0_with_vibrations": 4.298}, "cations": {"Hf": {"anions_around": 5.417, "median_bond_angstrom": 2.089}, "Y": {"anions_around": 6.143, "median_bond_angstrom": 2.301}}, "largest_force_left_ev_angstrom": 0.035, "structure_from_learned_potential": {"lattice_angstrom": [[11.42, 0.0, 0.0], [0.0, 11.42, 0.0], [0.0, 0.0, 11.42]], "sites_fractional": [["Hf", 0.9789, 0.6247, 0.1552], ["Hf", 0.8348, 0.8905, 0.2239], ["Hf", 0.1625, 0.7627, 0.6473], ["Y", 0.155, 0.3304, 0.0381], ["Y", 0.4298, 0.4641, 0.1658], ["O", 0.2531, 0.1745, 0.6786], ["N", 0.5741, 0.7813, 0.9247], ["Y", 0.605, 0.4199, 0.9476], ["O", 0.9964, 0.2515, 0.9436], ["O", 0.2881, 0.8134, 0.9877], ["O", 0.5216, 0.0863, 0.1521], ["N", 0.9553, 0.9947, 0.1433], ["O", 0.8884, 0.7399, 0.2854], ["Hf", 0.2571, 0.1888, 0.2706], ["O", 0.0967, 0.9965, 0.8883], ["O", 0.0355, 0.7485, 0.0174], ["O", 0.6786, 0.9672, 0.27], ["O", 0.9474, 0.2748, 0.4363], ["Y", 0.6127, 0.9442, 0.037], ["N", 0.9295, 0.5001, 0.2868], ["Y", 0.8902, 0.6559, 0.7121], ["O", 0.1128, 0.7066, 0.2295], ["Hf", 0.5401, 0.6368, 0.4036], ["N", 0.5645, 0.9913, 0.6442], ["Y", 0.971, 0.1238, 0.3027], ["O", 0.4921, 0.4897, 0.7961], ["Y", 0.168, 0.6112, 0.9382], ["Y", 0.0932, 0.1688, 0.7941], ["O", 0.3784, 0.2528, 0.391], ["O", 0.6836, 0.5662, 0.3324], ["O", 0.2896, 0.0532, 0.1575], ["O", 0.5174, 0.2742, 0.6752], ["O", 0.866, 0.971, 0.3995], ["Y", 0.6118, 0.1408, 0.8044], ["N", 0.0999, 0.2711, 0.2278], ["Y", 0.8449, 0.6102, 0.4192], ["Y", 0.2093, 0.04, 0.5419], ["Y", 0.1617, 0.8738, 0.1396], ["O", 0.9889, 0.0845, 0.6382], ["O", 0.3356, 0.5729, 0.0328], ["Y", 0.2337, 0.6866, 0.3689], ["O", 0.4706, 0.0304, 0.9178], ["O", 0.239, 0.6418, 0.7578], ["O", 0.3164, 0.711, 0.5477], ["O", 0.5, 0.2642, 0.9233], ["Y", 0.8884, 0.3965, 0.8575], ["Y", 0.8657, 0.2257, 0.5964], ["Y", 0.4411, 0.9361, 0.2835], ["O", 0.7314, 0.5342, 0.8417], ["O", 0.5898, 0.3536, 0.1876], ["Y", 0.6414, 0.1796, 0.2693], ["O", 0.994, 0.3235, 0.7006], ["N", 0.6687, 0.1346, 0.4595], ["Hf", 0.6849, 0.9534, 0.4625], ["N", 0.3796, 0.0046, 0.4644], ["O", 0.1957, 0.4046, 0.8567], ["O", 0.0019, 0.5491, 0.8151], ["O", 0.0446, 0.6372, 0.581], ["O", 0.1194, 0.8626, 0.5063], ["Y", 0.6511, 0.8498, 0.752], ["Y", 0.7653, 0.4316, 0.1876], ["Y", 0.1197, 0.4711, 0.6743], ["N", 0.3943, 0.5695, 0.3246], ["O", 0.7979, 0.5342, 0.591], ["O", 0.5025, 0.8151, 0.1508], ["O", 0.8064, 0.7658, 0.8432], ["Hf", 0.4017, 0.1636, 0.0405], ["Y", 0.9384, 0.8895, 0.9262], ["Y", 0.357, 0.4275, 0.4622], ["Y", 0.642, 0.445, 0.667], ["O", 0.2649, 0.1714, 0.9217], ["N", 0.7488, 0.0374, 0.9115], ["O", 0.501, 0.748, 0.695], ["O", 0.3068, 0.444, 0.6439], ["N", 0.3297, 0.2974, 0.1354], ["O", 0.1442, 0.092, 0.3739], ["O", 0.2782, 0.9036, 0.6868], ["O", 0.7495, 0.2908, 0.7426], ["O", 0.7762, 0.8364, 0.5878], ["Y", 0.2889, 0.9677, 0.8668], ["Hf", 0.4427, 0.7192, 0.0253], ["Hf", 0.4079, 0.5993, 0.6828], ["Y", 0.9486, 0.9157, 0.5669], ["N", 0.5512, 0.8199, 0.435], ["O", 0.2872, 0.8364, 0.2749], ["O", 0.574, 0.5759, 0.0538], ["O", 0.0132, 0.819, 0.7312], ["N", 0.5117, 0.5352, 0.5464], ["O", 0.0764, 0.5037, 0.0696], ["Hf", 0.439, 0.8731, 0.5718], ["Hf", 0.7163, 0.678, 0.9719], ["O", 0.7691, 0.3378, 0.0024], ["Hf", 0.0461, 0.3865, 0.3494], ["Y", 0.8552, 0.1588, 0.0318], ["Y", 0.489, 0.153, 0.534], ["Y", 0.3551, 0.3136, 0.7843], ["O", 0.7733, 0.8209, 0.0721], ["O", 0.8241, 0.5768, 0.0744], ["O", 0.169, 0.4671, 0.4431], ["O", 0.8154, 0.2239, 0.2134]]}, "structure_after_r2scan": {"lattice_angstrom": [[11.402, -0.05, 0.06], [-0.05, 11.383, 0.011], [0.06, 0.011, 11.43]], "sites_fractional": [["Hf", 0.9866, 0.6224, 0.1526], ["Hf", 0.8442, 0.8863, 0.2248], ["Hf", 0.1535, 0.7647, 0.6398], ["Y", 0.1661, 0.3309, 0.0398], ["Y", 0.4411, 0.4555, 0.1603], ["O", 0.2495, 0.1752, 0.6819], ["N", 0.5749, 0.7742, 0.9294], ["Y", 0.6214, 0.4133, 0.9225], ["O", 0.0018, 0.2525, 0.9588], ["O", 0.2874, 0.8058, 0.9828], ["O", 0.5182, 0.0798, 0.1551], ["N", 0.9535, 0.9986, 0.1449], ["O", 0.9287, 0.7436, 0.2801], ["Hf", 0.2543, 0.1847, 0.271], ["O", 0.0976, 0.9968, 0.8887], ["O", 0.0299, 0.7571, 0.0213], ["O", 0.6844, 0.9597, 0.2616], ["O", 0.9539, 0.2791, 0.4478], ["Y", 0.6139, 0.9373, 0.0468], ["N", 0.9345, 0.5016, 0.2861], ["Y", 0.8824, 0.651, 0.713], ["O", 0.1528, 0.6646, 0.184], ["Hf", 0.5458, 0.6423, 0.3941], ["N", 0.5553, 0.9911, 0.6477], ["Y", 0.9637, 0.1269, 0.3106], ["O", 0.4965, 0.4931, 0.7853], ["Y", 0.1718, 0.625, 0.943], ["Y", 0.0934, 0.1777, 0.8027], ["O", 0.3656, 0.2477, 0.3956], ["O", 0.6992, 0.5892, 0.3302], ["O", 0.2848, 0.0475, 0.1544], ["O", 0.5079, 0.2822, 0.6597], ["O", 0.8654, 0.9633, 0.4009], ["Y", 0.6097, 0.1338, 0.805], ["N", 0.1025, 0.2748, 0.2298], ["Y", 0.8631, 0.617, 0.4231], ["Y", 0.204, 0.0455, 0.5425], ["Y", 0.1588, 0.8739, 0.1361], ["O", 0.9757, 0.1005, 0.6546], ["O", 0.3399, 0.5599, 0.0221], ["Y", 0.2362, 0.6674, 0.3541], ["O", 0.4695, 0.0233, 0.9217], ["O", 0.236, 0.6455, 0.756], ["O", 0.3066, 0.7113, 0.5407], ["O", 0.5014, 0.2623, 0.9217], ["Y", 0.9205, 0.4291, 0.9104], ["Y", 0.8699, 0.2548, 0.6187], ["Y", 0.4257, 0.9318, 0.2844], ["O", 0.7487, 0.5389, 0.8365], ["O", 0.5926, 0.3567, 0.2273], ["Y", 0.6409, 0.1758, 0.2682], ["O", 0.9896, 0.3411, 0.7264], ["N", 0.6601, 0.1239, 0.4513], ["Hf", 0.683, 0.9477, 0.4547], ["N", 0.3716, 0.0028, 0.464], ["O", 0.1922, 0.3947, 0.8509], ["O", 0.0127, 0.5721, 0.8174], ["O", 0.0358, 0.637, 0.5737], ["O", 0.1022, 0.878, 0.5167], ["Y", 0.6431, 0.8476, 0.7535], ["Y", 0.7622, 0.4359, 0.1929], ["Y", 0.1212, 0.4777, 0.6827], ["N", 0.4032, 0.568, 0.315], ["O", 0.804, 0.5195, 0.5819], ["O", 0.4906, 0.8061, 0.154], ["O", 0.8025, 0.7688, 0.8422], ["Hf", 0.4025, 0.1563, 0.039], ["Y", 0.9347, 0.8922, 0.9232], ["Y", 0.3636, 0.4256, 0.4593], ["Y", 0.6376, 0.4428, 0.6522], ["O", 0.2664, 0.1706, 0.923], ["N", 0.7456, 0.0351, 0.9161], ["O", 0.4909, 0.7509, 0.6975], ["O", 0.3052, 0.446, 0.6394], ["N", 0.3362, 0.291, 0.1367], ["O", 0.1377, 0.0928, 0.3743], ["O", 0.2718, 0.9033, 0.6836], ["O", 0.7257, 0.2903, 0.7502], ["O", 0.7676, 0.8339, 0.5875], ["Y", 0.2873, 0.9666, 0.8623], ["Hf", 0.44, 0.7114, 0.0243], ["Hf", 0.4033, 0.6007, 0.6777], ["Y", 0.9365, 0.9297, 0.5843], ["N", 0.543, 0.8225, 0.4298], ["O", 0.2637, 0.8397, 0.2841], ["O", 0.5861, 0.558, 0.0491], ["O", 0.0057, 0.8198, 0.7315], ["N", 0.5127, 0.544, 0.539], ["O", 0.0593, 0.4934, 0.0422], ["Hf", 0.4311, 0.8727, 0.5711], ["Hf", 0.7203, 0.675, 0.9723], ["O", 0.7709, 0.3402, 0.0125], ["Hf", 0.0493, 0.3882, 0.3515], ["Y", 0.8549, 0.1609, 0.0357], ["Y", 0.4856, 0.1483, 0.5323], ["Y", 0.3562, 0.3141, 0.78], ["O", 0.775, 0.8128, 0.0772], ["O", 0.8375, 0.5693, 0.063], ["O", 0.1783, 0.4743, 0.4296], ["O", 0.8171, 0.2273, 0.2176]]}, "run_times": ["r²SCAN and HSE06 on the channel's crystal in our DFT code (4 atoms): 11 s on 16 vCPUs (Intel Xeon).", "melt, quench and vibrations of the glass with PET-MAD, 6 runs (100 atoms): 1,545 to 2,049 s each on 4 vCPUs (AMD EPYC).", "r²SCAN relaxation of the glass in our DFT code, 6 runs (100 atoms): 131 to 316 s each on 16 vCPUs (AMD EPYC, Intel Xeon).", "levels of the glass in our DFT code, once with HSE06 and twice with dielectric-dependent PBE0, 6 runs (100 atoms): 417 to 570 s each on 16 vCPUs (Intel Xeon).", "melt and quench of the insulator on the channel with PET-MAD, 10 runs (284 atoms): 1,032 to 2,130 s each on 16 vCPUs (AMD EPYC, Intel Xeon).", "r²SCAN relaxation of the stack in our DFT code, 10 runs (374 atoms): 495 to 1,016 s each on 16 vCPUs (AMD EPYC, Intel Xeon)."]}